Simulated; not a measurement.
{"formula": "PbS", "space_group": "P2_1/m", "property": "refractive index and optical absorption", "method": {"name": "r²SCAN+rVV10 by independent particles, moved to HSE06's gap, without excitons, local fields, phonons or spin–orbit coupling", "program": "dft", "known_error": "In our tests on 54 crystals with direct gaps over 1.2 eV, it missed the refractive index measured below the gap by 3% on average, while Abbe numbers were about a quarter too high, and absorption near the edge was often only half the measured."}, "notes": ["If p, d or f levels of Pb form a band edge, spin–orbit coupling mixes them, which can brighten a weak or forbidden transition, though not one that parity forbids, and can shrink the spread between polarisations.", "The onsets share the error of HSE06's gap. In our tests on 150 semiconductors to which it gave 1 to 4 eV, HSE06 missed the measured gap by 0.3 eV on average, and was up to about 1 eV too narrow in ionic ones.", "Coordinates of k are in the reciprocal axes of the conventional cell."], "caution": "Some of these results are doubtful; see the notes after them.", "values": {"refractive_index_at_long_wavelengths": 3.0, "electronic_permittivity": 9.03, "refractive_index_at_589_nm": 3.48, "refractive_index_at_589_nm_by_polarisation": {"along b": 3.3, "at 29° from a": 3.5, "at 30° from c": 3.64}, "birefringence_at_long_wavelengths": 0.219, "birefringence_at_589_nm": 0.338, "abbe_number": null, "onset_of_direct_absorption_at_1_per_μm_eV": 1.53, "onset_above_band_gap_eV": 0.3, "onset_of_direct_absorption_at_10_per_μm_eV": 2.65, "direct_absorption_at_589_nm_per_μm": 2.9, "efficiency_of_an_ideal_solar_cell_0.5_μm_thick_by_direct_absorption_percent": 23.6}, "measured": ["Measured on PbS (Fm-3m): electronic permittivity 17 (298 K).", "Measured on PbS (cubic, Fm-3m): electronic permittivity 17.", "Measured on PbS (Fm-3m): electronic permittivity 17.2 (298 K).", "Measured on PbS (Fm-3m): refractive index 4.1 (bulk).", "Measured on PbS (Fm-3m): refractive index 4.19 (at 6000 nm).", "Measured on PbS (Fm-3m): refractive index 3.9 (at 589 nm).", "Measured on PbS (Fm-3m): refractive index 4.3 (at 632 nm, 298 K).", "Measured on PbS (galena, Fm-3m): refractive index 4.3 (single crystal, absorbing crystal)."], "structure": {"cell": {"a": 5.869, "b": 3.979, "c": 9.98, "beta": 88.99}, "sites": [["Pb", "2e", 0.2372, 0.25, 0.1182], ["Pb", "2e", 0.7607, 0.25, 0.394], ["S", "2e", 0.0674, 0.25, 0.8452], ["S", "2e", 0.2476, 0.25, 0.4156]], "relaxed_in": "r²SCAN+rVV10", "starting_structure": "a calculated one from the Open Quantum Materials Database"}, "ground_state": {"method": "r²SCAN+rVV10", "program": "dft", "energy_above_hull_meV_per_atom": 98, "magnetic_order": "none"}, "notes_on_the_results": {"notes": ["Every transition is moved up by 0.31 eV, which makes the least direct gap 1.36 eV, as in HSE06. The band gap in HSE06 is 1.23 eV, and without phonons nothing is absorbed between the two.", "The transition across r²SCAN+rVV10's least direct gap, at a point near k = (0.43, 0, −0.16), is weak: its Kane energy 2|p|²/m is 0.79 eV, as a mean over polarisations. The first transition at that point whose mean Kane energy is 1 eV or more lies 1.37 eV higher.", "Some polarisation reaches 1 per μm at 1.38 eV, and at 2.01 eV all of them do, a spread of 0.63 eV. The first polarisation lies at 34° from c and the last along b, 90° apart.", "Up to 8 eV, the mean ε₂, smoothed by 0.1 eV, has a peak of 15 at 4.2 eV.", "Light of 589 nm lies above the direct gap, so the index there is the real part of a complex one, which we haven't tested and which can change fast with the wavelength. The mean index rises by 0.3857 from 656 to 486 nm, for an Abbe number of 6.4, which doesn't count, since the crystal absorbs at or near those wavelengths.", "Sunlight (AM1.5G) offers 38.6 mA/cm² above the band gap of 1.23 eV, of which a film 500 nm thick on a mirror, with no reflection at its front, absorbs 27.7 by direct transitions. With only the radiative loss of a perfect absorber with that gap, a film's efficiency would be 23.6%.", "Spin–orbit coupling, which is left out, narrows the least direct gap by 0.13 eV, and may move the onsets by as much.", "The remaining notes are on the crystal's structure and ground state.", "The crystal lies 98 meV per atom above another structure of this formula, a measured one (COD 9013402) in space group Fm-3m.", "Spin–orbit coupling narrows the gap in r²SCAN+rVV10 little, if at all. In our tests on such compounds of Pb, Bi or Po, that gap was typically 20 to 30% narrower than HSE06's, which may itself be too wide."]}, "run_times": {"this_property": ["HSE06 single point with band energies (8 atoms, 72 k-points, bands at 6 k-points): 25 s on 16 vCPUs (Intel Xeon).", "r²SCAN+rVV10 single point with independent-particle optics (8 atoms, 140 k-points, 70-point k-mesh for the optics, 82 bands, k·p interpolation between the k-points): 25 s on 4 vCPUs (Intel Xeon).", "r²SCAN+rVV10 single point with independent-particle optics (8 atoms, 140 k-points, 1 k-point for the optics, 14 empty bands): 18 s on 4 vCPUs (Intel Xeon).", "Together these used 9.5 vCPU-minutes."]}}